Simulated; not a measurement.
{"formula": "Sr3TeO6", "space_group": "P-1", "property": "relaxed structure and formation energy", "method": {"name": "r²SCAN", "program": "dft", "known_error": "On oxides and halides in our tests, it missed measured formation enthalpies by 0.07 eV per atom and volumes by 1% on average. Its competing phases and elements may have used any of our builds. Put on one zero, their energies agreed within 0.13 meV per atom in nine of ten, but about one magnetic run in fifty ended in another state."}, "notes": ["A learned potential took the relaxation's first steps, and DFT finished it. No distortion of lower symmetry was looked for, except any that an order of spins or orbitals brings, so the crystal may be unstable against one.", "The values with spin–orbit coupling rest on a further run, with no atom moved. All the others leave it out.", "The hull is built from a list of measured and predicted phases of these elements, in the same method. Most of those were relaxed by a learned potential and then loosely by DFT, which in a few left the potential's cell as it was.", "A label such as Sr1 counts that element's sites, in the structure's order.", "The formation energy is relative to fcc Sr (ferromagnetic in r²SCAN, unlike the real metal; the moments lower that metal by about 8 meV per Sr atom), trigonal Te and O₂ molecules.", "The gap in r²SCAN is typically 20 to 30% too narrow, by our tests."], "structure": {"cell": {"a": 11.736, "b": 11.768, "c": 11.78, "alpha": 119.79, "beta": 119.68, "gamma": 90.3}, "sites": [["Sr", "2i", 0.0797, 0.3708, 0.2419], ["Sr", "2i", 0.1146, 0.3697, 0.7267], ["Sr", "2i", 0.1293, 0.9242, 0.2856], ["Sr", "2i", 0.138, 0.8669, 0.7239], ["Sr", "2i", 0.2144, 0.2685, 0.9973], ["Sr", "2i", 0.2746, 0.7337, 0.4662], ["Sr", "2i", 0.2763, 0.7787, 0.0563], ["Sr", "2i", 0.2774, 0.2802, 0.4982], ["Sr", "2i", 0.352, 0.1179, 0.7404], ["Sr", "2i", 0.3616, 0.1278, 0.2047], ["Sr", "2i", 0.3759, 0.6495, 0.7668], ["Sr", "2i", 0.3835, 0.609, 0.2235], ["Te", "1a", 0, 0, 0], ["Te", "1b", 0, 0, 0.5], ["Te", "1c", 0, 0.5, 0], ["Te", "1d", 0.5, 0, 0], ["Te", "1e", 0.5, 0.5, 0], ["Te", "1f", 0.5, 0, 0.5], ["Te", "1g", 0, 0.5, 0.5], ["Te", "1h", 0.5, 0.5, 0.5], ["O", "2i", 0.0075, 0.6795, 0.1504], ["O", "2i", 0.0816, 0.3575, 0.4569], ["O", "2i", 0.0904, 0.8693, 0.0233], ["O", "2i", 0.1026, 0.0408, 0.9301], ["O", "2i", 0.1103, 0.6082, 0.4826], ["O", "2i", 0.1125, 0.1304, 0.5087], ["O", "2i", 0.1138, 0.5762, 0.9628], ["O", "2i", 0.1153, 0.1014, 0.725], ["O", "2i", 0.1259, 0.8912, 0.4971], ["O", "2i", 0.1391, 0.6008, 0.7291], ["O", "2i", 0.1482, 0.1467, 0.2162], ["O", "2i", 0.1655, 0.5056, 0.1722], ["O", "2i", 0.3276, 0.4888, 0.4823], ["O", "2i", 0.3353, 0.8318, 0.3369], ["O", "2i", 0.3392, 0.3964, 0.958], ["O", "2i", 0.3561, 0.8995, 0.9817], ["O", "2i", 0.3789, 0.108, 0.5235], ["O", "2i", 0.3931, 0.8769, 0.7666], ["O", "2i", 0.3951, 0.4424, 0.7816], ["O", "2i", 0.3998, 0.129, 0.9891], ["O", "2i", 0.4078, 0.3796, 0.2699], ["O", "2i", 0.443, 0.6615, 0.0608], ["O", "2i", 0.4803, 0.0087, 0.332], ["O", "2i", 0.4982, 0.6653, 0.4975]], "relaxed_in": "r²SCAN", "before_relaxation": {"source": "a measured one from the Crystallography Open Database", "space_group": "P-1", "cell": {"a": 11.711, "b": 11.74, "c": 11.75, "alpha": 119.77, "beta": 119.66, "gamma": 90.34}, "sites": [["Sr", "2i", 0.0808, 0.3716, 0.2426], ["Sr", "2i", 0.1155, 0.3684, 0.7269], ["Sr", "2i", 0.1296, 0.924, 0.2855], ["Sr", "2i", 0.1379, 0.8654, 0.7247], ["Sr", "2i", 0.2146, 0.2676, 0.9974], ["Sr", "2i", 0.2741, 0.7338, 0.4662], ["Sr", "2i", 0.275, 0.7778, 0.055], ["Sr", "2i", 0.2773, 0.2795, 0.4981], ["Sr", "2i", 0.3532, 0.1187, 0.7418], ["Sr", "2i", 0.3623, 0.1277, 0.2059], ["Sr", "2i", 0.3764, 0.6487, 0.7682], ["Sr", "2i", 0.3832, 0.6092, 0.2239], ["Te", "1a", 0, 0, 0], ["Te", "1b", 0, 0, 0.5], ["Te", "1c", 0, 0.5, 0], ["Te", "1d", 0.5, 0, 0], ["Te", "1e", 0.5, 0.5, 0], ["Te", "1f", 0.5, 0, 0.5], ["Te", "1g", 0, 0.5, 0.5], ["Te", "1h", 0.5, 0.5, 0.5], ["O", "2i", 0.0089, 0.6795, 0.151], ["O", "2i", 0.0863, 0.3619, 0.463], ["O", "2i", 0.0898, 0.8696, 0.0224], ["O", "2i", 0.1025, 0.0413, 0.931], ["O", "2i", 0.1084, 0.608, 0.481], ["O", "2i", 0.1099, 0.1292, 0.5057], ["O", "2i", 0.1141, 0.5756, 0.9636], ["O", "2i", 0.1148, 0.1055, 0.7248], ["O", "2i", 0.1273, 0.8931, 0.4997], ["O", "2i", 0.1377, 0.6062, 0.7297], ["O", "2i", 0.1469, 0.1456, 0.2163], ["O", "2i", 0.1648, 0.505, 0.1716], ["O", "2i", 0.3282, 0.4893, 0.483], ["O", "2i", 0.3352, 0.8326, 0.3374], ["O", "2i", 0.3418, 0.3965, 0.9608], ["O", "2i", 0.3593, 0.8988, 0.9843], ["O", "2i", 0.38, 0.109, 0.5241], ["O", "2i", 0.3931, 0.8759, 0.7672], ["O", "2i", 0.3939, 0.4392, 0.7809], ["O", "2i", 0.3976, 0.1269, 0.9876], ["O", "2i", 0.407, 0.3804, 0.2702], ["O", "2i", 0.4411, 0.6597, 0.0576], ["O", "2i", 0.4806, 0.009, 0.3322], ["O", "2i", 0.4987, 0.6651, 0.4975]]}}, "values": {"formation_energy_eV_per_atom": -2.558, "energy_above_hull_meV_per_atom": 0, "cohesive_energy_eV_per_atom": 5.03, "band_gap_eV": 4.07, "gap_is_direct": true, "least_direct_gap_eV": 4.07, "density_g_per_cm3": 5.59, "volume_Å3_per_atom": 14.46, "magnetic_order": "none", "formation_energy_with_spin_orbit_eV_per_atom": -2.551, "band_gap_with_spin_orbit_eV": 4.07, "least_direct_gap_with_spin_orbit_eV": 4.07, "dimensions_of_bonding": 3, "is_polar": false, "nearest_neighbours_Å": {"Te–O": 1.89, "Sr–O": 2.35}, "neighbours": {"Sr1 and Sr10": "8 O at 2.49 to 2.80 Å [more O from 3.26 Å]", "Sr2 and Sr4": "10 O at 2.52 to 3.16 Å [more O from 3.68 Å]", "Sr3 and Sr12": "9 O at 2.45 to 3.14 Å", "Sr5 and Sr7": "7 O at 2.35 to 2.80 Å", "Sr6": "9 O (6 at 2.55 to 2.68 and 3 at 3.01 to 3.19 Å)", "Sr8": "7 O at 2.37 to 2.70 Å [SrO₇ pentagonal bipyramid]", "Sr9 and Sr11": "9 O at 2.52 to 3.07 Å [1 more O at 3.46 to 3.47 Å]", "Te1, Te2, Te3, Te4, Te5, Te6, Te7 and Te8": "6 O at 1.89 to 1.96 Å [TeO₆ octahedron, angles 86 to 94°]", "O1, O11, O13, O15, O17, O19 and O22": "1 Te at 1.92 to 1.94 Å and 4 Sr (3 at 2.37 to 2.71 and 1 at 3.03 to 3.19 Å)", "O2, O4, O7, O12, O14, O16, O21 and O23": "1 Te at 1.91 to 1.96 Å and 4 Sr at 2.39 to 3.01 Å", "O3": "1 Te at 1.93 Å and 3 Sr (1 at 2.38, 1 at 2.59 and 1 at 2.61 Å)", "O5, O6, O9, O18 and O20": "1 Te at 1.94 to 1.96 Å and 5 Sr at 2.55 to 3.09 Å", "O8": "1 Te at 1.89 Å and 5 Sr (1 at 2.35 and 4 at 2.69 to 3.15 Å)", "O10": "1 Te at 1.95 Å and 5 Sr (4 at 2.60 to 2.76 and 1 at 3.16 Å)", "O24": "1 Te at 1.96 Å and 4 Sr at 2.50 to 2.68 Å"}, "shortest_distances_of_other_pairs_Å": {"Sr–Te": 3.27, "Sr–Sr": 3.31}, "lowest_mixture_of_other_formulas": [{"formula": "Sr3Te2O9", "space_group": "P6_3/mmc", "share_of_atoms": 0.7, "formation_energy_eV_per_atom": -2.113, "structure_is_by_analogy": true}, {"formula": "SrO", "space_group": "Fm-3m", "share_of_atoms": 0.3, "formation_energy_eV_per_atom": -2.976, "structure_is_from": "the Materials Project"}], "energy_above_that_mixture_meV_per_atom": -186}, "measured": ["Measured at an unlisted temperature: a = 11.711 Å, b = 11.740 Å, c = 11.750 Å, α = 119.77°, β = 119.66° and γ = 90.34° (Stöger et al., Zeitschrift für Kristallographie, 2010; COD 8104520). The relaxed volume is 0.7% larger. In the measured cell, the relaxed fractional coordinates put every atom within 0.07 Å of its measured place.", "Measured: volume 14.36 Å³/atom (296 K, diffraction)."], "notes_on_the_results": {"notes": ["Through its 7 to 10 O, each Sr shares faces with 3 to 8 Sr and 0 to 3 Te, edges with 0 to 6 Sr and 0 to 3 Te, and corners with 2 to 9 Sr and 0 to 5 Te. Through its 6 O, each Te shares faces with 0 to 8 Sr, edges with 0 to 10 Sr, and corners with 4 to 8 Sr.", "Another structure of this formula, one from the Materials Project in space group P2_1/c, lies 6 meV per atom above the crystal.", "The relaxed crystal is itself among the listed phases, one from the Materials Project, and the Materials Project or the COD lists a sample in its space group.", "No moments survive from a start with parallel spins.", "The band gap is direct, at Γ."]}, "run_times": {"relaxation_and_ground_state": ["The learned potential PET-MAD, first guess at the structure, which DFT may not use (80 atoms): 19 s on 4 vCPUs (Intel Xeon).", "r²SCAN single point, 2 runs (80 atoms): 4 s (12 k-points, spin-polarised) and 5 s (60 k-points) on one H100 GPU.", "r²SCAN relaxation (80 atoms, 12 k-points, 5 steps): 47 s on 16 vCPUs (AMD EPYC).", "r²SCAN single point with band energies, 2 runs (80 atoms, 12 k-points): 47 s (bands at 29 k-points) and 86 s (bands at 48 k-points) on 16 vCPUs (AMD EPYC).", "r²SCAN single point (80 atoms, 8 k-points): 16 s on 16 vCPUs (AMD EPYC).", "r²SCAN+SOC single point with band energies (80 atoms, 8 k-points, bands at 12 k-points): 2.1 min on 16 vCPUs (AMD EPYC).", "Together these used 88 vCPU-minutes and 8 s of an H100."]}}